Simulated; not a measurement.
{"formula": "ZrTe2", "space_group": "P-3m1", "property": "thermal expansion", "method": {"name": "the quasi-harmonic approximation to first order (Grüneisen's relation), by finite displacements in r²SCAN+rVV10", "program": "The DFT code for the forces and stresses, with our own scripts for the phonons and their sums", "known_error": "In our test of r²SCAN+rVV10 on four simple layered crystals, none of them a halide, a metal or a magnet, the mean coefficient was up to 15% from the measured one, and an axis's up to a third."}, "notes": ["The phonons are frozen waves at the 13 distinct wavevectors of a superlattice 16.0 Å across, in supercells of up to 12 atoms, with the crystal pulled and pushed by up to 0.8%. The modes that bend and part the layers lie in a small part of the zone, so our own scripts interpolate the force constants to a dense mesh, leaving out the long-range field of any polar mode.", "The modes and the stiffness are kept as at 0 K, so above 300 K a real crystal's coefficient usually rises further than these do.", "The full quasi-harmonic approximation, which lets the crystal soften as it swells, is no surer than the first order. Here the full approximation takes each frequency as a straight line in the strain. In our test on seven cubic crystals, a fifth to a third of its rise over the first-order value came from that simplification.", "The listed modes are at the volume of 0 K, and their Grüneisen parameters are for pressure from all sides. A single mode's is less sure than a group's, above all at a low frequency.", "In a metal the axes are much less sure than their mean.", "Left out are defects, melting and other changes of phase, and any anharmonicity beyond the modes' shift with strain.", "A mean coefficient is over the directions, and at one temperature unless a range is named. The bulk moduli are Reuss's bound. Those at 0 and 300 K are the static lattice's at those temperatures' volumes, so they have only the softening that comes from swelling. The modes are grouped by frequency, and their Grüneisen parameters are weighted by heat capacity. Those, the thermal pressures and any compliances are at the volume of 0 K with zero-point motion, and the mean coefficient is the thermal pressure over three times the modulus there.", "Wavevectors q are in the reciprocal axes of the conventional cell.", "The values leave out spin–orbit coupling."], "caution": "Some of these results are doubtful; see the notes after them.", "values": {"mean_linear_expansion_at_300_K_1e-6_per_K": 15.7, "expansion_by_axis_at_300_K_1e-6_per_K": {"a": 14.6, "b": 14.6, "c": 18.0}, "thermal_pressure_by_axis_at_300_K_MPa_per_K": {"a": 1.5, "b": 1.5, "c": 0.94}, "compliances_at_0_K_per_TPa": {"S11 + S12": 11.9, "S13": -3.65, "S33": 30.9}, "mean_linear_expansion_by_temperature_1e-6_per_K": {"100 K": 13.4, "200 K": 15.4, "300 K": 15.7, "400 K": 15.8, "500 K": 15.8, "700 K": 15.6, "1000 K": null, "1300 K": null}, "mean_linear_expansion_from_300_to_1000_K_1e-6_per_K": null, "fully_quasi_harmonic_expansion_at_300_K_1e-6_per_K": 17.7, "electrons_part_of_expansion_1e-6_per_K": -0.3, "mean_gruneisen_parameter_at_300_K": 0.9, "mean_frequency_by_third_of_the_modes_cm-1": {"lowest": 67, "middle": 115, "highest": 171}, "gruneisen_parameter_by_third_of_the_modes": {"lowest": 1.3, "middle": 0.8, "highest": 0.7}, "part_of_mean_expansion_by_third_of_the_modes_1e-6_per_K": {"lowest": 7.5, "middle": 4.6, "highest": 3.9}, "thermal_pressure_at_300_K_MPa_per_K": 1.2, "zero_point_swelling_percent_of_volume": 0.36, "volume_at_300_K_Å3_per_atom": 31.38, "density_at_300_K_g_per_cm3": 6.11, "static_bulk_modulus_GPa": 26, "bulk_modulus_at_0_K_GPa": 25, "bulk_modulus_at_300_K_GPa": 23, "heat_capacity_at_constant_pressure_at_300_K_J_per_K_mol_atoms": 24.7, "specific_heat_at_300_K_J_per_g_K": 0.214, "electrons_part_of_heat_capacity_J_per_K_mol_atoms": 0.1, "calculated_wavevectors": [{"at": "Γ", "modes_as_cm-1_and_gruneisen_parameter": [[104, 0.5], [104, 0.5], [121, 1.4], [121, 1.4], [143, 0.8], [216, 0.74]]}, {"at": "q = (0, 0, 1/4)", "modes_as_cm-1_and_gruneisen_parameter": [[17, 4.8], [17, 4.8], [28, 5.9], [102, 0.4], [102, 0.4], [120, 1.3], [120, 1.3], [140, 0.6], [221, 0.6]]}, {"at": "A", "modes_as_cm-1_and_gruneisen_parameter": [[25, 5.0], [25, 5.0], [41, 6.2], [101, 0.2], [101, 0.2], [121, 1.3], [121, 1.3], [137, 0.4], [224, 0.63]]}, {"at": "q = (1/4, 0, 0)", "modes_as_cm-1_and_gruneisen_parameter": [[42, 2.5], [50, 0.7], [76, 0.8], [102, 0.7], [116, 1.3], [116, 0.5], [133, 0.6], [180, 0.58], [201, 0.55]]}, {"at": "q = (1/4, 0, 1/4)", "modes_as_cm-1_and_gruneisen_parameter": [[45, 2.9], [54, 1.3], [76, 0.8], [101, 0.5], [116, 1.2], [117, 0.6], [131, 0.4], [177, 0.57], [205, 0.55]]}, {"at": "q = (1/4, 0, 1/2)", "modes_as_cm-1_and_gruneisen_parameter": [[44, 3.2], [52, 1.0], [72, 0.2], [101, 0.6], [118, 1.3], [119, 0.8], [131, 0.5], [178, 0.52], [203, 0.64]]}, {"at": "q = (0, 1/4, 1/4)", "modes_as_cm-1_and_gruneisen_parameter": [[40, 2.5], [49, 0.5], [73, 0.4], [102, 0.8], [118, 1.4], [118, 0.7], [134, 0.6], [182, 0.48], [199, 0.66]]}, {"at": "M", "modes_as_cm-1_and_gruneisen_parameter": [[73, 1.9], [78, 0.7], [89, 2.2], [97, 0.8], [105, 0.5], [124, 0.8], [136, 0.4], [156, 1.2], [212, 0.42]]}, {"at": "q = (1/2, 0, 1/4)", "modes_as_cm-1_and_gruneisen_parameter": [[69, 1.6], [76, 0.4], [89, 2.2], [98, 0.7], [106, 0.6], [124, 0.8], [138, 0.5], [155, 1.2], [210, 0.41]]}, {"at": "L", "modes_as_cm-1_and_gruneisen_parameter": [[66, 1.1], [74, 0.2], [89, 2.2], [99, 0.9], [107, 0.7], [123, 0.7], [139, 0.6], [155, 1.2], [208, 0.4]]}, {"at": "q = (1/4, 1/4, 0)", "modes_as_cm-1_and_gruneisen_parameter": [[64, 1.6], [79, 0.5], [94, 0.5], [114, 1.0], [116, 0.8], [132, 0.5], [153, 1.2], [179, 0.83], [197, 0.49]]}, {"at": "q = (1/4, 1/4, 1/4)", "modes_as_cm-1_and_gruneisen_parameter": [[64, 1.6], [80, 0.5], [94, 0.6], [111, 0.8], [117, 0.9], [133, 0.5], [153, 1.1], [179, 0.78], [195, 0.5]]}, {"at": "q = (1/4, 1/4, 1/2)", "modes_as_cm-1_and_gruneisen_parameter": [[63, 1.6], [82, 0.7], [93, 0.5], [110, 0.7], [118, 0.9], [133, 0.5], [153, 1.1], [180, 0.75], [194, 0.49]]}]}, "measured": ["Measured: density 6.38 g/cm³.", "Measured: heat capacity 74.1 J/(mol K) (298.15 K, low-temperature calorimetry).", "Measured: heat capacity 74.1 J/(mol K), or 24.7 J/(K·mol of atoms) (298.15 K, low-temperature calorimetry)."], "structure": {"cell": {"a": 3.991, "c": 6.723}, "sites": [["Zr", "1a", 0, 0, 0], ["Te", "2d", "1/3", "2/3", 0.2631]], "relaxed_in": "r²SCAN+rVV10", "starting_structure": "a calculated one from the Materials Project"}, "ground_state": {"method": "r²SCAN+rVV10", "program": "dft", "energy_above_hull_meV_per_atom": 0, "magnetic_order": "none"}, "notes_on_the_results": {"notes": ["As a check, a set that samples the zone more coarsely (the 6 distinct wavevectors of a superlattice 12.0 Å across, in supercells of up to 18 atoms) gives a mean coefficient of 16.2 × 10⁻⁶/K and a mean Grüneisen parameter of 0.93. Along an axis the two sets' coefficients differ by up to 0.5 × 10⁻⁶/K.", "By 1000 K its length along an axis has changed by over 1.7%, beyond which this first-order theory isn't trusted. At face value, and if the crystal stays solid, its mean coefficients in 10⁻⁶/K are 15.4 at 1000 K, 15.1 at 1300 K and an average of 15.6 from 300 to 1000 K, none of which is counted as a result.", "In the coarser set of wavevectors, the Grüneisen parameters of the groups of modes differ by up to 0.04, and their mean frequencies by up to 1%.", "No mode at these wavevectors has a negative Grüneisen parameter.", "In DFT the crystal has no imaginary mode at the wavevectors that were calculated for these numbers, at the volume that it has at rest. The electrons are smeared by 0.25 eV, which can hide an instability that comes from states near the Fermi level. The crystal is stable throughout the zone in the learned potentials PET-OMAD, PET-MAD and PET-OMat, on structures that the potentials relaxed and DFT didn't.", "A separate calculation of its harmonic spectrum, by frozen waves, found no imaginary mode at its own wavevectors.", "The remaining notes are on the crystal's structure and ground state.", "Spin–orbit coupling takes the ground state's density of states at the Fermi level from 0.20 to 0.26 per eV per atom."]}, "run_times": {"this_property": ["The learned potential PET-OMAD, relaxation, and quasi-harmonic phonons in supercells (3-atom unit cell): 50 s on 4 vCPUs (AMD EPYC).", "The learned potential PET-MAD, relaxation, and quasi-harmonic phonons in supercells (3-atom unit cell): 55 s on 4 vCPUs (AMD EPYC).", "The learned potential PET-OMat, relaxation, and quasi-harmonic phonons in supercells (3-atom unit cell): 52 s on 4 vCPUs (AMD EPYC).", "r²SCAN+rVV10 single point, 52 runs: from 17 s (3 atoms, 1,944 k-points) to 33 s (6 atoms, 180 k-points) on 4 vCPUs (AMD EPYC), summing to 21 min.", "r²SCAN+rVV10 single point, 180 runs: from 9 s (9 atoms, 120 k-points) to 35 s (18 atoms, 60 k-points) on 16 vCPUs (AMD EPYC), summing to 54 min.", "Together these used 16 vCPU-hours."]}}